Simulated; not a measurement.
{"formula": "Cs2Sn3Sb2S10", "space_group": "P2_1/c", "property": "effective masses", "method": {"name": "r²SCAN+rVV10 without spin–orbit coupling or phonons, as the bare bands' conductivity masses, averaged over each edge's carriers at 300 K", "program": "The DFT code and BoltzTraP2 26.3.1", "known_error": "We have no test on bands as narrow as its holes', whose masses depend strongly on the functional, and whose real carriers often hop as small polarons, while in our tests the electrons' masses of 12 semiconductors were 8% off HSE06's."}, "notes": ["A carrier's mass is the harmonic mean over directions.", "The distance to the next band is the least at one k-point, among the states within 0.1 eV of the edge.", "Coordinates of k are in the reciprocal axes of the conventional cell.", "The remaining notes are on the crystal's structure and ground state.", "The gap in r²SCAN+rVV10 is typically 20 to 30% too narrow, by our tests."], "values": {"electron_mass_mₑ": 1.4, "electron_masses_by_direction_mₑ": {"along b": 0.93, "at 21° from the normal to the bc plane": 1.3, "along [10−1]": 2.8}, "electron_density_of_states_mass_mₑ": 3.4, "effective_density_of_conduction_states_at_300_K_per_cm3": 1.6e+20, "conduction_bottom_at": "near k = (0.14, 0.5, 0.36)", "distance_to_the_next_conduction_band_eV": 0.0, "hole_mass_mₑ": 7.5, "hole_masses_by_direction_mₑ": {"at 4° from [10−1]": 5.8, "along b": 8.5, "at 26° from the normal to the bc plane": 9.1}, "hole_density_of_states_mass_mₑ": 8.6, "effective_density_of_valence_states_at_300_K_per_cm3": 6.3e+20, "valence_top_at": "near k = (0.33, 0, −0.33)", "distance_to_the_next_valence_band_eV": 0.0}, "structure": {"cell": {"a": 7.009, "b": 13.501, "c": 12.037, "beta": 120.37}, "sites": [["Cs", "4e", 0.0345, 0.1634, 0.6514], ["Sn", "2a", 0, 0, 0], ["Sn", "4e", 0.3955, 0.0514, 0.344], ["Sb", "4e", 0.4934, 0.1461, 0.0934], ["S", "4e", 0.0038, 0.0617, 0.2037], ["S", "4e", 0.0962, 0.172, 0.958], ["S", "4e", 0.4269, 0.5271, 0.6346], ["S", "4e", 0.4292, 0.805, 0.6856], ["S", "4e", 0.4285, 0.1045, 0.5538]], "relaxed_in": "r²SCAN+rVV10", "starting_structure": "a calculated one from the Materials Project"}, "ground_state": {"method": "r²SCAN+rVV10", "program": "dft", "energy_above_hull_meV_per_atom": 0, "magnetic_order": "none"}, "notes_on_the_results": {"notes": ["Two bands meet at the conduction bottom, to within 5 meV."]}, "run_times": {"this_property": ["r²SCAN+rVV10 single point with band energies, 7 runs (34 atoms, 12 k-points): from 11 s (bands at 2 k-points) to 2.4 min (bands at 244 k-points) on 16 vCPUs, summing to 8.8 min.", "BoltzTraP2, band interpolation and Boltzmann transport (34 atoms, 14 bands, 657 irreducible k-points): 12 s on 4 vCPUs (Intel Xeon).", "Together these used 2.4 vCPU-hours."]}}